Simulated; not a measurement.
{"formula": "TbPdGe", "space_group": "Imm2", "property": "electric field gradients and quadrupole couplings", "method": {"name": "r²SCAN", "program": "our DFT code", "known_error": "In our tests on 74 crystals, 83 quadrupole couplings of various elements lay typically 10% from the measured ones, and within 25% four times in five, though small ones can be far off."}, "notes": ["The gradients are for atoms at rest. Vzz is the tensor's principal value of largest size. A coupling is the size of eQVzz/h, for the isotope's tabulated quadrupole moment Q (Stone, IAEA, INDC(NDS)-0833, 2021). A site's number counts its element's sites in the structure's order.", "In our tests on five metals of lanthanides with 4f in the core, each relaxed in both codes, our DFT code's and VASP's gradients at atoms other than the lanthanide and Pt differed by up to a quarter, and small ones and their asymmetries by more.", "Any hyperfine field from the 4f moments of Tb is left out.", "The remaining notes are on the crystal's structure and ground state.", "A real form can lie above another if it is made at high pressure or temperature. DFT can also misrank two forms, as r²SCAN puts rutile above anatase, and hcp Co above bcc.", "Tb is calculated as trivalent, with its 4f electrons held in the core, so their moment and levels are left out. Its PAW file is pslibrary's, regenerated with an added f projector that was set by agreement with VASP."], "caution": "Some of these results are doubtful; see the notes after them.", "structure": {"cell": {"a": 4.387, "b": 21.106, "c": 7.586}, "sites": [["Tb", "2a", 0, 0, 0], ["Tb", "2b", 0, 0.5, 0.0808], ["Tb", "4d", 0, 0.1663, 0.0818], ["Tb", "4d", 0, 0.3325, 0.0082], ["Pd", "4d", 0, 0.0726, 0.3708], ["Pd", "4d", 0, 0.2343, 0.7146], ["Pd", "4d", 0, 0.3955, 0.3744], ["Ge", "4d", 0, 0.0926, 0.7033], ["Ge", "4d", 0, 0.2651, 0.3851], ["Ge", "4d", 0, 0.4357, 0.7023]], "relaxed_in": "r²SCAN", "starting_structure": "a calculated one from the Materials Project"}, "values": {"sites": {"Tb1": {"Vzz_1e21_V_per_m2": null}, "Tb2": {"Vzz_1e21_V_per_m2": null}, "Tb3": {"Vzz_1e21_V_per_m2": null}, "Tb4": {"Vzz_1e21_V_per_m2": null}, "Pd1": {"Vzz_1e21_V_per_m2": 14.9, "asymmetry": 0.13, "isotope": "105Pd", "quadrupole_coupling_size_MHz": 237, "highest_NQR_line_MHz": 71.0}, "Pd2": {"Vzz_1e21_V_per_m2": 10.3, "asymmetry": 0.2, "isotope": "105Pd", "quadrupole_coupling_size_MHz": 164, "highest_NQR_line_MHz": 48.7}, "Pd3": {"Vzz_1e21_V_per_m2": 4.06, "asymmetry": 0.35, "isotope": "105Pd", "quadrupole_coupling_size_MHz": 64.9, "highest_NQR_line_MHz": 19.0}, "Ge1": {"Vzz_1e21_V_per_m2": 9.34, "asymmetry": 0.04, "Vzz_axis": "at 73° to its shortest bond (to Pd)", "isotope": "73Ge", "quadrupole_coupling_size_MHz": 44.3, "highest_NQR_line_MHz": 7.37}, "Ge2": {"Vzz_1e21_V_per_m2": 4.81, "asymmetry": 0.04, "Vzz_axis": "at 77° to its shortest bond (to Pd)", "isotope": "73Ge", "quadrupole_coupling_size_MHz": 22.8, "highest_NQR_line_MHz": 3.8}, "Ge3": {"Vzz_1e21_V_per_m2": 10.2, "asymmetry": 0.21, "Vzz_axis": "towards a neighbouring Ge", "isotope": "73Ge", "quadrupole_coupling_size_MHz": 48.4, "highest_NQR_line_MHz": 8.03}}}, "ground_state": {"method": "r²SCAN", "program": "our DFT code", "energy_above_hull_meV_per_atom": 6, "magnetic_order_without_4f_moments": "none"}, "notes_on_the_results": {"notes": ["In 10²¹ V/m², Vzz comes out as −3.31 (asymmetry 0.71) at Tb1, +3.35 (asymmetry 0.06) at Tb2, −0.97 (asymmetry 0.90) at Tb3 and +4.7 (asymmetry 0.59) at Tb4. That isn't given as a value, since the 4f electrons are frozen as a round shell, which leaves out their own gradient.", "By Löwdin's projections, Ge1's p orbital along the axis of Vzz holds 0.97 electrons, and the two across it 1.10 each on average; Ge2's p orbital along the axis of Vzz holds 1.05 electrons, and the two across it 1.10 each on average; Ge3's p orbital along the axis of Vzz holds 0.89 electrons, and the two across it 1.10 each on average. These counts move charge from anions to cations, so they compare only between sites with like neighbours, and to about 0.03 electron. In our tests such counts followed large changes of a gradient, but not always those of about 10%.", "The gradient at Pd1, Pd2 and Pd3 is what is left of large parts that cancel. In our repeats of gradients over 0.3 × 10²¹ V/m² that passed our other checks, our DFT code's and VASP's sizes differed by over a quarter at 3 of 36 sites of Pd and 12 of 55 of Pt.", "At Pd1, Pd2 and Pd3, a coarser mesh of k-points may change the gradient by up to a quarter, or by 0.04 × 10²¹ V/m² where it is small.", "Where the asymmetry is near 1, Vzz's sign and axis say little.", "The remaining notes are on the crystal's structure and ground state.", "The crystal lies 6 meV per atom above another structure of this formula, one built by analogy with a form of SmPdGe, in space group Pnma."]}, "run_times": {"this_property": ["Our DFT code, r²SCAN single point with electric field gradients, 2 runs (18 atoms): 37 s (288 k-points) and 52 s (675 k-points) on 16 vCPUs (AMD EPYC).", "Our DFT code, r²SCAN single point (18 atoms, 288 k-points): 43 s on 16 vCPUs (AMD EPYC).", "Together these used 35 vCPU-minutes."]}}